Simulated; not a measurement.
{"formula": "CsPb2Br5", "space_group": "I4/mcm", "property": "the thermal expansion, the Grüneisen parameter, and the volume and bulk modulus when warm", "method": {"name": "quasi-harmonic phonons, starting from the crystal as relaxed in r²SCAN+rVV10", "program": "The DFT code; the learned potential PET-OMAD; the learned potential PET-MAD; the learned potential PET-OMat", "settings": {"functional": "r2SCAN", "axes": false}, "run_in": "r²SCAN+rVV10", "by_quantity": ["bulk modulus: r²SCAN+rVV10, Reuss's bound at 300 K", "Grüneisen parameter: r²SCAN+rVV10, quasi-harmonic to first order, at 300 K", "heat capacity: r²SCAN+rVV10, quasi-harmonic to first order, at constant pressure, with the electrons' part, if any, at 300 K", "linear thermal expansion: r²SCAN+rVV10, quasi-harmonic to first order, at 300 K; a mean over directions"], "in_general": "Phonons at a few wavevectors are calculated with the crystal pulled and pushed, after relaxing it in the chosen functional. Grüneisen's relation gives the expansion, at the volume of 0 K. Further anharmonicity and magnetic disorder are left out. For 50 simple crystals at 300 K, PBEsol and r²SCAN were typically 5–10% off measurement, and one time in ten a quarter off (Adachi, 2009; Corruccini and Gniewek, 1961; others). The DFT code gives the forces and stresses. Our own scripts take the compliance and the phonons by finite differences, and sum over the modes. Learned potentials, on structures that they relaxed, usually guide the choice of wavevectors and swelling.", "caveats": ["This first-order formula was chosen here over the full quasi-harmonic one because it matched measured expansions better, and this crystal may have been among those compared."]}, "caution": "Some of these results are doubtful; see the notes after them.", "structure": {"cell": {"a": 8.452, "c": 14.983}, "sites": [["Cs", "4a", 0, 0, 0.25], ["Pb", "8h", 0.1653, 0.6653, 0], ["Br", "4c", 0, 0, 0], ["Br", "16l", 0.1527, 0.6527, 0.3691]], "relaxed_in": "r²SCAN+rVV10", "starting_structure": "a calculated one from the Materials Project"}, "values": {"mean_linear_thermal_expansion_at_300_K_by_r²SCAN+rVV10_in_10⁻⁶/K": 38.8, "mean_linear_thermal_expansion_from_300_to_1000_K_by_r²SCAN+rVV10_in_10⁻⁶/K": null, "mean_Grüneisen_parameter_at_300_K_by_r²SCAN+rVV10": 1.58, "thermal_pressure_coefficient_at_300_K_by_r²SCAN+rVV10_in_MPa/K": 1.93, "Reuss_bulk_modulus_at_300_K_by_r²SCAN+rVV10_in_GPa": "13.0 (and 17.1 at 0 K without vibrations)", "heat_capacity_at_constant_pressure_at_300_K_by_r²SCAN+rVV10_in_J/(K·mol_of_atoms)": 26.0, "volume_at_300_K_with_vibrations_by_r²SCAN+rVV10_in_Å³_per_atom": "34.66 (and 33.45 without them)", "mean_linear_thermal_expansion_at_300_K_in_the_full_quasi-harmonic_approximation_by_r²SCAN+rVV10_in_10⁻⁶/K": null, "share_of_the_positive_part_of_the_expansion_at_300_K_that_modes_with_a_negative_Grüneisen_parameter_cancel_by_r²SCAN+rVV10_in_%": 0}, "notes_on_the_results": {"notes": ["Thermal expansion, quasi-harmonic to first order, in the DFT code with r²SCAN+rVV10. The phonons are frozen waves at 3 special wavevectors, in supercells of up to 64 atoms, with the crystal pulled and pushed by up to 0.8%. As a check, a set that samples the zone more coarsely (one special wavevector, in a supercell of 32 atoms) gives a mean coefficient of 37.5 × 10⁻⁶/K and a mean Grüneisen parameter of 1.53. Both sets were chosen from the lattice alone, since none of the learned potentials could guide the choice.", "At 300 K the mean linear coefficient is 38.8 × 10⁻⁶/K. The mean coefficient is 36.3 at 100 K, 38.4 at 200 K and 39.0 at 400 K. By 500 K its mean length has changed by over 1.7%, beyond which this first-order theory isn't trusted. At face value, and if the crystal stays solid, it gives 39.1 at 500 K, 39.1 at 700 K, 39.2 at 1000 K, 39.2 at 1300 K and an average of 39.1 from 300 to 1000 K, which isn't counted as a result. The modes and the stiffness are kept as at 0 K, so a real crystal's coefficient usually rises further when hot.", "At 300 K the coefficient is the mean Grüneisen parameter, 1.58, times the heat capacity, 1.22 J/(K cm³), over three times the bulk modulus, 16.5 GPa by Reuss's bound, all at the volume that zero-point motion gives at 0 K. The first two multiply to the thermal pressure coefficient, by which the pressure rises at fixed volume: 1.93 MPa/K. The full quasi-harmonic approximation, which lets the crystal soften as it swells, runs away by 300 K. Here the full approximation takes each frequency as a straight line in the strain. In our test on seven cubic crystals, a fifth to a third of its rise over the first-order value came from that simplification.", "The lowest third of the modes, at 40 cm⁻¹ on average and with 52% of their kinetic energy on Pb, have a Grüneisen parameter of 2.02, and add 16.7 × 10⁻⁶/K to the mean coefficient. For the middle third (74 cm⁻¹, 73% on Br) those are 2.07 and 17.0, and for the highest (117 cm⁻¹, 87% on Br) 0.64 and 5.2. In the coarser set of wavevectors the parameters differ from these by up to 0.18, and the frequencies by up to 1%. Modes with a negative Grüneisen parameter cancel under 1% of what the rest adds. In the coarser set that share is 0%.", "Zero-point motion changes the static crystal's volume by +0.52%, and warming to 300 K by a further +3.07%, which makes 34.66 Å³ per atom. That takes the bulk modulus from the static crystal's 17.1 GPa to 13.0. The heat capacity at 300 K is 24.6 J/(K·mol of atoms) at constant volume, and 26.0 at constant pressure.", "The calculated modes' frequencies follow, in cm⁻¹ at the volume of 0 K, with each one's Grüneisen parameter under an even pressure in brackets. At q = (0, 0, 1/2), which stands for 25.0% of the zone: 2 × 13 (2.95), 19 (3.95), 2 × 31 (1.99), 33 (1.52), 2 × 35 (3.02), 39 (1.94), 2 × 45 (1.85), 51 (2.22), 52 (4.51), 54 (1.23), 2 × 57 (1.53), 2 × 61 (2.36), 2 × 66 (2.05), 66 (1.60), 70 (2.37), 70 (0.67), 72 (1.95), 78 (1.82), 2 × 79 (2.00), 80 (2.46), 82 (1.58), 2 × 84 (2.12), 87 (2.20), 91 (0.82), 93 (1.97), 2 × 97 (0.94), 104 (1.81), 105 (1.68), 2 × 111 (0.02), 114 (0.19), 2 × 114 (0.54), 131 (0.18), 2 × 134 (0.39), 148 (0.07), 152 (0.04). At q = (1/2, 0, 0), which stands for 50.0% of the zone: 22 (2.70), 26 (1.80), 29 (2.03), 30 (1.48), 32 (1.87), 33 (1.33), 37 (1.89), 37 (2.10), 43 (1.40), 46 (2.25), 46 (1.80), 48 (1.27), 49 (1.04), 56 (1.70), 56 (1.79), 57 (2.41), 60 (2.23), 61 (2.42), 62 (2.35), 65 (3.18), 69 (2.80), 69 (2.61), 71 (1.58), 71 (2.04), 77 (1.41), 80 (1.89), 81 (1.57), 81 (1.99), 83 (2.13), 83 (1.63), 87 (1.99), 88 (2.20), 95 (1.33), 99 (1.96), 99 (1.58), 100 (1.19), 107 (0.71), 108 (0.80), 109 (0.04), 110 (0.16), 114 (0.77), 120 (0.85), 126 (−0.01), 131 (0.24), 132 (0.31), 135 (0.12), 141 (0.01), 146 (0.09). At q = (1/2, 1/2, 1/2), which stands for 25.0% of the zone: 2 × 26 (3.74), 2 × 29 (1.78), 2 × 32 (1.36), 2 × 35 (0.99), 2 × 38 (2.38), 2 × 51 (3.40), 2 × 55 (1.94), 2 × 55 (1.18), 2 × 64 (2.71), 2 × 64 (2.13), 2 × 65 (1.96), 2 × 71 (2.36), 2 × 76 (1.09), 2 × 80 (2.08), 2 × 87 (2.02), 2 × 89 (2.05), 2 × 97 (1.98), 2 × 104 (0.91), 2 × 106 (1.05), 2 × 113 (0.19), 2 × 115 (0.58), 2 × 122 (0.00), 2 × 127 (0.14), 2 × 148 (0.16). Here q is in the reciprocal axes of the conventional cell.", "In DFT the crystal is stable at the wavevectors that were calculated, at the volume that it has at rest. But in the learned potentials PET-OMAD, PET-MAD and PET-OMat, which relax the structure in place of DFT, the crystal has imaginary modes of 6i, 7i and 10i cm⁻¹ at rest or under a slight strain. None of the distortions that DFT tried, frozen in with nothing relaxed, lowers its energy noticeably. If it has a very soft mode after all, DFT's wavevectors miss what that adds. Left out are defects, melting and other changes of phase, and any anharmonicity beyond the modes' shift with strain."], "on_the_method": {"caveats": ["In DFT the crystal is stable at the wavevectors that were calculated, at the volume that it has at rest. But in the learned potentials PET-OMAD, PET-MAD and PET-OMat, which relax the structure in place of DFT, the crystal has imaginary modes of 6i, 7i and 10i cm⁻¹ at rest or under a slight strain.", "The full quasi-harmonic approximation, which lets the crystal soften as it swells, runs away by 300 K. Here the full approximation takes each frequency as a straight line in the strain. In our test on seven cubic crystals, a fifth to a third of its rise over the first-order value came from that simplification."]}}, "run_times": {"this_calculation": ["The learned potential PET-OMAD, relaxation, and quasi-harmonic phonons in supercells (16-atom unit cell): 56 s on 4 vCPUs (AMD EPYC).", "The learned potential PET-MAD, relaxation, and quasi-harmonic phonons in supercells (16-atom unit cell): 65 s on 4 vCPUs (AMD EPYC).", "The learned potential PET-OMat, relaxation, and quasi-harmonic phonons in supercells (16-atom unit cell): 56 s on 4 vCPUs (AMD EPYC).", "The learned potential PET-MAD, search for soft phonons and shears in small supercells, with nothing relaxed (16-atom unit cell, 4 irreducible q-points): 23 s on 4 vCPUs (AMD EPYC).", "The learned potential PET-OMat, search for soft phonons and shears in small supercells, with nothing relaxed (16-atom unit cell, 4 irreducible q-points): 19 s on 4 vCPUs (AMD EPYC).", "r²SCAN+rVV10 single point, 64 runs: from 8 s (16 atoms, 75 k-points) to 2.5 min (64 atoms, 8 k-points) on 16 vCPUs, summing to 50 min.", "r²SCAN+rVV10 single point, 14 runs (16 atoms, 75 k-points): 11 to 17 s each on 4 vCPUs (AMD EPYC), summing to 3.3 min.", "Together these used 14 vCPU-hours."]}}